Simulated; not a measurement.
{"formula": "CsLiCN2", "space_group": "P2/c", "property": "relaxed structure and formation energy", "method": {"name": "r²SCAN", "program": "dft", "known_error": "On compounds other than oxides and halides in our tests, it missed measured formation enthalpies by 0.06 eV per atom and volumes by 1.6% on average. Its competing phases and elements may have used any of our builds. Put on one zero, their energies agreed within 0.13 meV per atom in nine of ten, but about one magnetic run in fifty ended in another state."}, "notes": ["A learned potential took the relaxation's first steps, and DFT finished it. No distortion of lower symmetry was looked for, except any that an order of spins or orbitals brings, so the crystal may be unstable against one.", "The hull is built from a list of measured and predicted phases of these elements, in the same method. Most of those were relaxed by a learned potential and then loosely by DFT, which in a few left the potential's cell as it was.", "The formation energy is relative to bcc Cs, bcc Li, graphite and N₂ molecules.", "Our list of phases has no other structure of this formula, so none was compared.", "The gap in r²SCAN is typically 20 to 30% too narrow, by our tests."], "values": {"formation_energy_eV_per_atom": -0.614, "energy_above_hull_meV_per_atom": 51, "cohesive_energy_eV_per_atom": 4.5, "band_gap_eV": 3.39, "gap_is_direct": false, "least_direct_gap_eV": 3.76, "density_g_per_cm3": 3.7, "volume_Å3_per_atom": 16.12, "magnetic_order": "none", "dimensions_of_bonding": 3, "is_polar": false, "nearest_neighbours_Å": {"C–N": 1.23, "Li–N": 2.11, "Cs–N": 3.12}, "neighbours": {"Cs": "6 N (2 at 3.12, 2 at 3.30 and 2 at 3.46 Å), 2 C at 3.13 Å and 2 Li at 3.32 Å [2 more N at 3.59 Å]", "Li": "4 N (2 at 2.11 and 2 at 2.14 Å) [LiN₄, with angles of 91, 100, 103 and 141°]", "C": "2 N at 1.23 Å (180° apart) and 2 Cs at 3.13 Å", "N": "1 C at 1.23 Å, 2 Li at 2.11 and 2.14 Å and 3 Cs (1 at 3.12, 1 at 3.30 and 1 at 3.46 Å)"}, "shortest_distances_of_other_pairs_Å": {"Li–Li": 2.99, "Cs–Cs": 3.75}, "lowest_mixture_of_other_formulas": [{"formula": "Cs2CN2", "space_group": "C2/m", "share_of_atoms": 0.5, "formation_energy_eV_per_atom": -0.566, "structure_is_from": "the Materials Project"}, {"formula": "Li2CN2", "space_group": "I4/mmm", "share_of_atoms": 0.5, "formation_energy_eV_per_atom": -0.765, "structure_is_from": "the Materials Project"}], "energy_above_that_mixture_meV_per_atom": 51}, "structure": {"cell": {"a": 6.224, "b": 4.709, "c": 5.969, "beta": 112.86}, "sites": [["Cs", "2e", 0, 0.2414, 0.25], ["Li", "2f", 0.5, 0.9938, 0.25], ["C", "2b", 0.5, 0.5, 0], ["N", "4g", 0.377, 0.2849, 0.9515]], "relaxed_in": "r²SCAN", "before_relaxation": {"source": "a calculated one from the Alexandria database", "space_group": "P2/c", "cell": {"a": 6.166, "b": 4.717, "c": 6.141, "beta": 109.68}, "sites": [["Cs", "2e", 0, 0.2445, 0.25], ["Li", "2f", 0.5, 0.9894, 0.25], ["C", "2b", 0.5, 0.5, 0], ["N", "4g", 0.3759, 0.2848, 0.9604]]}}, "notes_on_the_results": {"notes": ["Through its 4 N, Li shares edges with 2 Li. That count leaves out Cs and C.", "No moments survive from a start with parallel spins.", "The band gap is indirect, from the zone-boundary point k = (0.5, 0.5, 0) to the zone-boundary point k = (0.5, 0, 0). The least direct gap lies at Γ. Here k is in the reciprocal axes of the conventional cell."]}, "run_times": {"relaxation_and_ground_state": ["The learned potential PET-MAD, first guess at the structure, which DFT may not use (10 atoms): 10 s on 4 vCPUs (AMD EPYC).", "r²SCAN single point, 2 runs (10 atoms): 11 s (60 k-points, spin-polarised) and 11 s (240 k-points) on 4 vCPUs (Intel Xeon).", "r²SCAN relaxation (10 atoms, 60 k-points, 8 steps): 22 s on 4 vCPUs (Intel Xeon).", "r²SCAN single point with band energies (10 atoms, 60 k-points, bands at 136 k-points): 7 s on 16 vCPUs (Intel Xeon).", "r²SCAN single point with band energies (10 atoms, 60 k-points, bands at 61 k-points): 11 s on 4 vCPUs (Intel Xeon).", "Together these used 6.2 vCPU-minutes."]}}